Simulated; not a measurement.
{"formula": "Rb2LiCuH4", "space_group": "Fddd", "property": "Bader charges", "method": {"name": "r²SCAN, with Bader's analysis of the density", "program": "our DFT code", "known_error": "In our tests on over 100 crystals, our DFT code's and VASP's mean charges of an element differed by 0.01 e in the median, and by about 0.3 e at most, in perchlorates, where our DFT code's match a calculation with all the electrons."}, "notes": ["A Bader charge is not an oxidation state: in a salt it's usually smaller, and in an alloy it also counts how the atoms share the space.", "Our own script averages the atoms' charges, and gives any maximum of the density on a bond between two like atoms of a non-metal or metalloid to those atoms.", "The remaining notes are on the crystal's structure and ground state.", "The gap in r²SCAN is typically 20 to 30% too narrow, by our tests."], "structure": {"origin_choice": 2, "cell": {"a": 4.706, "b": 11.464, "c": 20.906}, "sites": [["Rb", "16g", 0.125, 0.125, 0.2978], ["Li", "8a", 0.125, 0.125, 0.125], ["Cu", "8b", 0.125, 0.125, 0.625], ["H", "32h", 0.0933, 0.2924, 0.8325]], "relaxed_in": "r²SCAN", "starting_structure": "a calculated one from the Alexandria database"}, "values": {"mean_charges_e": {"Rb": 0.79, "Li": 0.85, "Cu": 0.07, "H": -0.62}, "mean_basin_volumes_Å3": {"Rb": 30.0, "Li": 3.5, "Cu": 19.1, "H": 14.6}}, "ground_state": {"method": "r²SCAN", "program": "our DFT code", "energy_above_hull_meV_per_atom": 0, "magnetic_order": "none"}, "run_times": {"this_property": ["Our DFT code, r²SCAN single point with Bader charges (16 atoms, 160 k-points): 36 s on 4 vCPUs (Intel Xeon)."]}}